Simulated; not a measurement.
{"formula": "PtIn6Ge2", "space_group": "P-62m", "property": "Bader charges", "method": {"name": "r²SCAN, with Bader's analysis of the density", "program": "our DFT code", "known_error": "In our tests on over 100 crystals, our DFT code's and VASP's mean charges of an element differed by 0.01 e in the median, and by about 0.3 e at most, in perchlorates, where our DFT code's match a calculation with all the electrons."}, "notes": ["Sites are numbered by element in the order of the structure's list, and are given only where an element's atoms differ by 0.05 e or more.", "A Bader charge is not an oxidation state: in a salt it's usually smaller, and in an alloy it also counts how the atoms share the space.", "Our own script averages the atoms' charges, and gives any maximum of the density on a bond between two like atoms of a non-metal or metalloid to those atoms.", "Electrons between the atoms, as in an electride, count as an atom's unless the density has a maximum there.", "The values leave out spin–orbit coupling."], "structure": {"cell": {"a": 7.44, "c": 4.243}, "sites": [["Pt", "1a", 0, 0, 0], ["In", "3f", 0.3864, 0, 0], ["In", "3g", 0.7463, 0, 0.5], ["Ge", "2d", "1/3", "2/3", 0.5]], "relaxed_in": "r²SCAN", "starting_structure": "a calculated one from the Alexandria database"}, "values": {"mean_charges_e": {"Pt": -1.35, "In": 0.43, "Ge": -0.62}, "charges_of_unlike_sites_e": {"In1": 0.38, "In2": 0.47}, "mean_basin_volumes_Å3": {"Pt": 24.6, "In": 21.7, "Ge": 24.2}}, "ground_state": {"method": "r²SCAN", "program": "our DFT code", "energy_above_hull_meV_per_atom": 107, "magnetic_order": "none"}, "run_times": {"this_property": ["Our DFT code, r²SCAN single point with Bader charges (9 atoms, 588 k-points): 47 s on 4 vCPUs (Intel Xeon)."]}}